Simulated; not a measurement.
{"material": "amorphous SiO₂/largely crystalline HfO₂ with an oxide layer of Sc, at 10.9×10¹⁴ cations/cm²", "family": "thinner and thicker dipole layers between amorphous silica and largely crystalline hafnia", "design": {"dopant": "Sc", "codopant": null, "share": 50, "cations": 12}, "added_cations_1e14_per_cm2": {"Sc": 10.88}, "method": "Learned potentials made this structure. NEP89 quenched the two films, and PET-MAD relaxed them, and then, with every mass set to 25 u, melted the middle of the stack at 5000 K, held it at 3200 K for 4.5 ps, cooled it to 1400 K in 9 ps and then to 100 K, and relaxed it. r²SCAN at 500 eV (PAW, Γ point, dipole correction) then relaxed it for up to 12 steps, towards 0.12 eV/Å. Atoms tagged 0 stayed where the potentials put them, and those tagged 2 moved as one body. The undoped stacks' and crystalline oxides' values were calculated beforehand in the DFT code, with the same PAW files. A threshold shift is the vacuum step of a blank, which is the same stack with a layer of HfO₂, less this stack's. The blank's layer has as many cations as this one. What HSE06 adds to the blank is taken from a blank with eight. No cell was tested for whether bonds still join the silica to the hafnia.", "check_against_measurements": "At this dose the method failed its check. With La, Al and Y, mean shifts from the blank were 0.37 V off, where predicting no shift gives 0.29, though the three came out in the measured order. From the stack with no layer, which wasn't the check's zero, they were 0.20 V off. The measured values were interpolated or scaled from other doses, and the other elements and quantities are unchecked at this one. Measured with Sc alone, in other stacks: −0.05 V for a whole film of its oxide, with fixed charge taken out (Adachi et al., ECS Transactions 11(4), 157, 2007).", "limits": "There is no silicon channel, gate metal or fixed charge, and the layer was put at the interface by hand. The potentials have no explicit long-range electrostatics. PET-MAD's energies favour large dipoles more than r²SCAN's do, so it probably exaggerates differences between layers. The slab's free faces can set its gap. The melt's height is fixed by an assumed volume for each oxide, which the added thickness mostly repeats.", "note": "This is one small glass. Its step scatters from glass to glass by 0.6 to 1.2 V, depending on the layer, so only the mean of many is a prediction. A state's shares are as the DFT code divides it among the atoms, and another division would give other shares.", "zero_of_the_shifts": "The blank only adds HfO₂ to HfO₂, which should shift nothing, yet its vacuum step lies 0.41 ± 0.05 V from that of the stack with no layer, for an unknown cause. So the zero of these shifts is unsure by about that much, and those from the blank were mostly more negative than the measured ones. This layer's mean shift is negative from the blank and positive from the stack with no layer, so the calculation doesn't show which way it moves a threshold.", "threshold_shift_of_all_cells_V": {"mean": -0.152, "standard_error": 0.078, "cells": 127, "mean_from_the_stack_with_no_layer": 0.263}, "r2SCAN": {"vacuum_step_hafnia_less_silica_eV": -1.244, "slab_gap_eV": 4.198, "highest_filled_state_shares": {"O": 0.94, "Si": 0.0, "Hf": 0.02, "Sc": 0.04}, "lowest_empty_state_shares": {"O": 0.4, "Si": 0.0, "Hf": 0.6, "Sc": 0.0}, "threshold_shift_V": -0.679, "largest_force_left_eV_per_angstrom": 0.129, "dopants": {"Sc": {"effective_coordination_number": 4.89, "oxygen_bond_angstrom": 2.079, "share_of_its_oxygens_on_Si": 0.45, "share_of_its_oxygens_on_Hf": 0.45}}, "Si_O_Si_bridges": 40, "oxygens_on_one_Si": 16, "O_O_bonds": 0}, "structure_from_the_learned_potentials": {"cell_angstrom": [10.5, 10.5, 30.0], "elements": "O O O O O O Si O Si Si Si O O O O O Si Si Si O O O O O O Si Si Si O O O Si O O O O Si O O O O Si O O O O Si Si O O Si Si O O Si O O O O O Si Si Si Si O O O Si O O O Si O O Hf O O Hf Hf Hf O O O Hf O O O O Hf O O O Hf O O Hf O O O O Hf O Hf O O Hf O O O O O O Hf Hf Hf O Hf Hf O O O Hf Hf O Hf O O O Hf O Hf O O O O O O O O Hf Hf O O Hf Sc Sc O Sc Sc Sc Sc O Sc Sc O Sc O O O O O O O O O O O O Sc O Sc O Sc O", "tags": "010001100100101110101101100111011110100001101111011100001100000110101010222211121121122122122121222111221222211122111111122211121211212121222211111111111111111111111111111111", "positions_angstrom": [[2.609, 7.785, 8.519], [6.369, 4.626, 12.728], [5.663, 5.964, 8.736], [4.306, 8.141, 6.57], [8.296, 1.01, 6.407], [8.454, 9.111, 11.722], [9.235, 2.526, 11.359], [8.242, 5.737, 7.731], [5.286, 4.387, 8.669], [9.543, 2.234, 14.31], [10.488, 8.053, 6.684], [6.395, 3.799, 7.66], [1.404, 4.677, 12.909], [2.153, 3.563, 5.95], [5.504, 3.82, 10.193], [1.063, 9.677, 9.887], [2.55, 4.238, 11.833], [8.825, 5.439, 6.244], [1.256, 8.088, 9.41], [3.838, 4.085, 8.007], [4.294, 1.144, 10.232], [2.865, 2.654, 12.028], [0.274, 1.742, 6.24], [7.64, 2.712, 11.25], [2.364, 9.96, 15.014], [6.728, 1.001, 6.737], [0.624, 3.317, 6.485], [2.737, 9.398, 13.496], [7.821, 6.936, 10.016], [9.79, 0.985, 11.034], [6.477, 1.127, 8.365], [5.513, 0.359, 9.491], [3.733, 5.305, 12.063], [6.334, 10.208, 10.749], [5.357, 2.18, 12.326], [6.797, 8.0, 7.754], [0.897, 3.37, 9.571], [1.538, 8.068, 6.166], [9.853, 0.628, 8.435], [2.889, 5.972, 6.495], [6.051, 10.086, 6.313], [4.452, 6.434, 16.337], [1.349, 1.802, 9.66], [4.785, 4.361, 5.59], [3.425, 0.19, 12.654], [1.97, 4.319, 10.3], [3.958, 1.486, 11.815], [0.284, 0.578, 9.752], [9.567, 6.902, 5.946], [9.963, 3.523, 10.331], [6.854, 9.518, 12.097], [8.113, 7.45, 11.507], [9.976, 4.324, 5.915], [4.895, 9.647, 8.635], [7.15, 6.618, 8.548], [6.222, 2.207, 5.753], [1.242, 8.893, 12.935], [1.179, 7.171, 10.695], [7.487, 4.775, 5.481], [0.604, 3.731, 8.039], [3.409, 4.463, 6.473], [5.507, 8.925, 7.316], [6.265, 3.812, 6.04], [6.207, 3.42, 11.638], [3.285, 7.493, 16.09], [0.049, 7.833, 8.336], [9.691, 2.915, 12.858], [2.859, 7.511, 6.935], [0.765, 6.487, 14.576], [9.984, 9.557, 6.335], [6.553, 7.813, 12.16], [9.77, 0.587, 6.828], [8.935, 3.582, 22.505], [1.942, 8.833, 22.512], [7.186, 10.246, 22.99], [3.686, 1.187, 24.519], [0.193, 4.781, 20.75], [7.027, 0.861, 18.815], [1.931, 3.244, 20.429], [5.437, 2.334, 24.093], [1.996, 4.61, 18.932], [10.464, 7.496, 20.119], [3.691, 8.878, 24.47], [0.391, 5.872, 18.905], [0.133, 5.208, 16.922], [1.939, 6.111, 22.702], [7.188, 6.437, 24.514], [7.103, 4.592, 16.949], [7.187, 4.996, 22.988], [1.938, 3.583, 22.507], [8.912, 5.018, 18.832], [5.44, 3.58, 22.506], [3.687, 10.246, 22.993], [9.044, 2.265, 18.488], [8.937, 8.831, 22.508], [7.087, 6.124, 18.301], [0.189, 6.437, 24.516], [5.436, 0.859, 22.704], [7.188, 1.188, 24.514], [7.227, 2.176, 20.371], [9.075, 9.393, 16.798], [3.757, 2.251, 20.491], [8.936, 2.334, 24.09], [3.689, 3.629, 24.464], [5.457, 10.065, 18.885], [1.94, 7.582, 24.094], [1.938, 0.861, 22.704], [0.187, 1.189, 24.517], [3.689, 6.435, 24.515], [7.246, 4.641, 20.948], [7.171, 7.555, 19.944], [3.633, 4.75, 20.867], [0.188, 10.248, 22.992], [3.688, 4.996, 22.988], [8.856, 8.68, 20.43], [8.845, 9.979, 18.855], [5.526, 3.385, 20.386], [3.692, 5.815, 19.098], [5.52, 4.939, 19.134], [0.136, 8.037, 17.022], [7.412, 0.294, 16.752], [5.438, 7.583, 24.09], [1.938, 2.334, 24.092], [0.187, 8.879, 24.468], [5.467, 8.785, 20.41], [3.641, 9.937, 20.842], [5.453, 2.181, 18.487], [8.938, 0.858, 22.702], [2.01, 8.584, 20.304], [5.436, 8.831, 22.505], [0.137, 0.844, 19.107], [3.92, 7.467, 20.306], [5.438, 6.108, 22.7], [8.166, 7.502, 17.235], [7.185, 8.88, 24.464], [0.051, 2.233, 20.636], [7.188, 3.63, 24.466], [7.189, 10.005, 20.868], [0.185, 3.63, 24.463], [0.187, 4.998, 22.989], [8.938, 7.583, 24.093], [8.938, 6.11, 22.702], [0.224, 9.979, 20.761], [8.888, 3.505, 20.352], [0.79, 6.655, 12.558], [9.892, 9.525, 13.29], [9.113, 8.687, 14.886], [1.21, 4.539, 15.077], [9.63, 6.724, 15.644], [1.972, 8.681, 16.913], [4.893, 6.544, 13.003], [0.191, 0.262, 17.022], [6.568, 1.053, 15.067], [1.724, 1.263, 15.9], [6.707, 10.287, 13.464], [4.181, 2.982, 16.688], [10.081, 0.725, 14.195], [5.317, 6.029, 14.981], [5.303, 6.979, 17.644], [2.063, 7.158, 18.698], [2.536, 3.098, 15.479], [3.406, 1.125, 16.977], [2.053, 9.788, 18.734], [9.258, 6.778, 12.36], [8.694, 5.043, 15.085], [3.754, 8.146, 13.286], [5.541, 2.716, 15.328], [10.454, 2.905, 15.482], [3.658, 0.807, 19.015], [8.005, 2.412, 14.8], [6.822, 4.385, 14.86], [1.802, 1.896, 18.862], [9.032, 3.895, 16.932], [3.807, 5.065, 17.001]]}, "structure_after_r2SCAN": {"cell_angstrom": [10.5, 10.5, 30.0], "elements": "O O O O O O Si O Si Si Si O O O O O Si Si Si O O O O O O Si Si Si O O O Si O O O O Si O O O O Si O O O O Si Si O O Si Si O O Si O O O O O Si Si Si Si O O O Si O O O Si O O Hf O O Hf Hf Hf O O O Hf O O O O Hf O O O Hf O O Hf O O O O Hf O Hf O O Hf O O O O O O Hf Hf Hf O Hf Hf O O O Hf Hf O Hf O O O Hf O Hf O O O O O O O O Hf Hf O O Hf Sc Sc O Sc Sc Sc Sc O Sc Sc O Sc O O O O O O O O O O O O Sc O Sc O Sc O", "tags": "010001100100101110101101100111011110100001101111011100001100000110101010222211121121122122122121222111221222211122111111122211121211212121222211111111111111111111111111111111", "positions_angstrom": [[2.609, 7.785, 8.519], [6.46, 4.66, 12.487], [5.663, 5.964, 8.736], [4.306, 8.141, 6.57], [8.296, 1.01, 6.407], [8.604, 9.051, 11.422], [9.221, 2.508, 11.268], [8.242, 5.737, 7.731], [5.286, 4.387, 8.669], [9.769, 2.316, 14.134], [10.488, 8.053, 6.684], [6.395, 3.799, 7.66], [1.556, 4.808, 12.926], [2.153, 3.563, 5.95], [5.482, 3.746, 10.134], [1.091, 9.679, 9.85], [2.593, 4.311, 11.774], [8.825, 5.439, 6.244], [1.262, 8.09, 9.391], [3.838, 4.085, 8.007], [4.304, 1.185, 10.161], [2.918, 2.731, 11.96], [0.274, 1.742, 6.24], [7.628, 2.6, 11.146], [2.305, 9.98, 14.781], [6.728, 1.001, 6.737], [0.624, 3.317, 6.485], [2.742, 9.453, 13.292], [7.846, 6.841, 10.004], [9.814, 0.95, 11.032], [6.477, 1.127, 8.365], [5.513, 0.371, 9.46], [3.81, 5.356, 11.859], [6.37, 10.218, 10.675], [5.398, 2.171, 12.272], [6.797, 8.0, 7.754], [0.882, 3.364, 9.558], [1.538, 8.068, 6.166], [9.853, 0.628, 8.435], [2.889, 5.972, 6.495], [6.051, 10.086, 6.313], [4.488, 6.645, 15.95], [1.36, 1.803, 9.664], [4.785, 4.361, 5.59], [3.456, 0.246, 12.529], [1.898, 4.352, 10.295], [3.98, 1.549, 11.734], [0.307, 0.572, 9.732], [9.567, 6.902, 5.946], [9.892, 3.467, 10.186], [7.07, 9.541, 11.922], [8.237, 7.4, 11.449], [9.976, 4.324, 5.915], [4.895, 9.647, 8.635], [7.15, 6.618, 8.548], [6.222, 2.207, 5.753], [1.277, 8.976, 12.67], [1.196, 7.144, 10.644], [7.487, 4.775, 5.481], [0.604, 3.731, 8.039], [3.409, 4.463, 6.473], [5.507, 8.925, 7.316], [6.265, 3.812, 6.04], [6.242, 3.38, 11.53], [3.553, 7.902, 15.775], [0.049, 7.833, 8.336], [9.705, 3.039, 12.697], [2.859, 7.511, 6.935], [1.06, 6.77, 14.57], [9.984, 9.557, 6.335], [6.702, 7.874, 12.11], [9.77, 0.587, 6.828], [8.928, 3.557, 21.907], [1.936, 8.808, 21.914], [7.179, 10.222, 22.392], [3.679, 1.162, 23.921], [0.208, 4.734, 20.207], [7.086, 0.752, 18.447], [1.894, 3.205, 19.805], [5.43, 2.309, 23.495], [1.983, 4.61, 18.361], [10.514, 7.455, 19.735], [3.684, 8.853, 23.872], [0.381, 5.927, 18.399], [0.169, 5.225, 16.492], [1.932, 6.086, 22.104], [7.182, 6.413, 23.916], [7.144, 4.499, 16.576], [7.18, 4.972, 22.39], [1.931, 3.558, 21.909], [8.971, 4.956, 18.336], [5.434, 3.555, 21.908], [3.68, 10.221, 22.395], [8.993, 2.172, 18.019], [8.93, 8.806, 21.91], [7.081, 5.923, 17.979], [0.182, 6.412, 23.918], [5.429, 0.835, 22.106], [7.181, 1.163, 23.916], [7.245, 2.146, 19.968], [8.966, 9.282, 16.408], [3.672, 2.184, 19.856], [8.93, 2.31, 23.492], [3.682, 3.604, 23.866], [5.475, 9.95, 18.342], [1.933, 7.557, 23.496], [1.931, 0.836, 22.106], [0.18, 1.164, 23.919], [3.683, 6.411, 23.917], [7.155, 4.696, 20.186], [7.188, 7.475, 19.506], [3.657, 4.694, 20.301], [0.181, 10.223, 22.394], [3.681, 4.972, 22.39], [8.871, 8.574, 19.902], [8.854, 9.926, 18.418], [5.474, 3.278, 19.804], [3.651, 5.808, 18.58], [5.271, 4.591, 18.313], [-0.043, 7.881, 16.909], [7.394, 0.189, 16.38], [5.432, 7.558, 23.492], [1.931, 2.309, 23.494], [0.18, 8.854, 23.87], [5.462, 8.67, 19.829], [3.649, 9.891, 20.261], [5.547, 2.036, 18.072], [8.931, 0.833, 22.104], [2.011, 8.582, 19.75], [5.429, 8.806, 21.907], [0.143, 0.755, 18.533], [3.887, 7.397, 19.84], [5.432, 6.084, 22.102], [8.032, 7.341, 16.796], [7.178, 8.855, 23.866], [0.1, 2.185, 20.055], [7.181, 3.606, 23.868], [7.168, 9.967, 20.29], [0.178, 3.605, 23.865], [0.181, 4.973, 22.391], [8.932, 7.558, 23.495], [8.932, 6.085, 22.104], [0.265, 9.951, 20.204], [8.897, 3.426, 19.788], [0.911, 6.771, 12.537], [9.978, 9.738, 12.976], [9.283, 8.698, 14.517], [1.634, 4.717, 15.088], [9.666, 6.704, 15.278], [1.798, 8.586, 16.37], [4.942, 6.67, 12.722], [0.102, 0.096, 16.546], [6.697, 1.156, 14.785], [1.857, 1.352, 15.749], [7.179, 10.398, 13.239], [4.388, 3.077, 16.398], [10.38, 0.859, 13.906], [5.434, 6.209, 14.666], [5.28, 6.887, 17.386], [2.069, 7.159, 18.173], [2.739, 3.087, 15.223], [3.699, 1.154, 16.5], [2.043, 9.784, 18.156], [9.351, 6.741, 12.346], [8.747, 5.054, 14.716], [3.747, 8.198, 13.016], [5.689, 2.839, 14.981], [10.703, 3.006, 15.254], [3.735, 0.682, 18.437], [8.266, 2.406, 14.777], [6.863, 4.516, 14.548], [1.715, 1.907, 18.061], [9.088, 3.841, 16.46], [3.557, 5.317, 16.31]]}, "run_times": ["melt and quench of 2 cells with the learned potential PET-MAD, 64 runs (174 atoms): 2,165 to 7,647 s each on 4 vCPUs (AMD EPYC, Intel Xeon).", "r²SCAN relaxation, 128 runs (174 atoms): 92 to 1,336 s each on 16 vCPUs (AMD EPYC, Intel Xeon).", "HSE06 single point, 4 runs (174 atoms): 486 to 856 s each on 16 vCPUs (AMD EPYC, Intel Xeon)."]}